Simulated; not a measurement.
{"formula": "MgAgSb", "space_group": "I-4c2", "property": "electronic permittivity and Born charges", "method": {"name": "HSE06 perturbation theory, with the ions held, on the structure from r²SCAN", "program": "dft", "known_error": "In our tests of HSE06 on 19 crystals without moments, the electronic permittivity was typically 2% from the measured one, and at worst 35% too low."}, "notes": ["Those differ slightly, which adds to the error of any difference between the runs, and can by itself fail a check.", "The structure's stability wasn't tested in HSE06.", "The values leave out spin–orbit coupling."], "caution": "Some of these results are doubtful; see the notes after them.", "values": {"electronic_permittivity": null, "refractive_index": null, "principal_refractive_indices": null, "birefringence": null, "reflectance_below_the_gap": null, "electronic_polarisability_Å3_per_formula_unit": null, "electronic_permittivity_tensor": null, "born_charges_e": null}, "structure": {"cell": {"a": 9.221, "c": 12.653}, "sites": [["Mg", "16i", 0.0276, 0.2809, 0.1133], ["Ag", "4a", 0, 0, 0.25], ["Ag", "4b", 0, 0, 0], ["Ag", "8e", 0.2801, 0.2801, 0.25], ["Sb", "16i", 0.0267, 0.2661, 0.3832]], "relaxed_in": "r²SCAN", "starting_structure": "a measured one from the Crystallography Open Database"}, "ground_state": {"method": "r²SCAN", "program": "dft", "energy_above_hull_meV_per_atom": 23, "magnetic_order": "none"}, "notes_on_the_results": {"notes": ["The numbers that follow are only as calculated, and are too unsure to count as results. The response to a field didn't converge with the k-points of our usual mesh, and no finer one was run.", "Electronic permittivity ε∞, with the ions held: 15.96 in the plane of a and b and 16.05 along c, with a mean of 15.99. Well below the gap and above the vibrations, the mean gives a refractive index of 3.999, and the birefringence is 0.012, with the higher index for a field along c.", "Born charges in e, as means over directions: Mg +2.76 (principal values +2.38, +2.77 and +3.11), Ag1 +0.59 (principal values +0.41, +0.50 and +0.85), Ag2 +0.72, Ag3 +0.41, Sb −3.28 (principal values −3.58, −3.30 and −2.98).", "Where the gap without exact exchange is narrow or closed, as it is here, HSE06's electronic permittivity can be far off.", "The remaining notes are on the crystal's structure and ground state.", "In r²SCAN, a gap as narrow as this crystal's is often half the real one, or less."]}, "run_times": {"this_property": ["HSE06 single point (24 atoms, 16 k-points): 75 s on 16 vCPUs (Intel Xeon).", "HSE06 DFPT permittivity and Born charges with their ground state (24 atoms, 16 k-points): 20 min on 32 vCPUs (Intel Xeon).", "r²SCAN DFPT permittivity and Born charges with their ground state (24 atoms, 16 k-points): 4.0 min on 16 vCPUs (Intel Xeon).", "r²SCAN DFPT permittivity and Born charges with their ground state (24 atoms, 75 k-points, 8×8×8 k-mesh for the density and further k-points of its own for the field's response): 20 min on 16 vCPUs (Intel Xeon).", "Together these used 18 vCPU-hours."]}}